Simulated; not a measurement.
{"formula": "ZnCr2O4", "space_group": "Fd-3m", "property": "phonon spectrum", "method": {"name": "harmonic phonons by finite displacements in r²SCAN+U", "program": "The DFT code for the forces and phonopy 4.13 for the interpolation, with our own scripts for the force constants and sums", "known_error": "In our tests of r²SCAN on magnetic insulators, mostly with a U, the highest optical frequency at Γ, without any longitudinal shift, was typically 1% from the measured one and at worst 35% (17 crystals), and the entropy, which lacks the spins' part, up to 22% too low (4)."}, "notes": ["The force constants are from frozen waves at 4 distinct wavevectors, on a superlattice that is at least 11 Å across.", "Its magnetic state has less symmetry than its space group, as has any distortion that comes with it, which can split modes, and where it makes two kinds of one named point, the softer is listed.", "The LO–TO splitting is from Born charges and ε∞ found by perturbation theory with PBEsol+U, on the crystal as relaxed in PBEsol+U, with a U of 2.8 eV on Cr, so the longitudinal modes and the highest frequency are less sure than the rest.", "The optical frequencies at Γ are without the shift of the longitudinal modes.", "The sums over the modes are given whether or not the crystal survives to each temperature, and leave out anharmonicity, thermal expansion and the spins' part.", "An instability between the calculated wavevectors could be missed, as could a weak one to a uniform strain.", "The Debye temperature is that of a Debye spectrum with the same mean frequency, and can lie far from the usual one, which rests on the sound waves.", "The dispersion's lines are in the reciprocal axes of the conventional cell, and run from Γ up to the wave that doubles the primitive cell. A point with * is interpolated, which is least sure for the lowest branches, and can make a real mode imaginary. At ζ = 0 the longitudinal modes have their shift for that direction. The moments make some equivalent directions unlike. Each line is only one of those, and its indices don't say which.", "The remaining notes are on the crystal's structure and ground state.", "In our tests on oxides, the gap in r²SCAN with a U missed measured ones by 0.5 eV on average, and was about as often too wide as too narrow.", "r²SCAN+U can choose the wrong magnetic order, or give one to a crystal that really has none."], "caution": "The crystal's structure or ground state is in some doubt; see the notes after the results.", "values": {"has_imaginary_modes": false, "highest_frequency_cm-1": 704, "optical_frequencies_at_gamma_cm-1": [178, 182, 182, 184, 187, 187, 207, 208, 208, 306, 315, 350, 371, 371, 433, 435, 435, 448, 454, 460, 463, 464, 464, 485, 489, 489, 491, 492, 508, 508, 509, 603, 605, 605, 606, 609, 609, 654, 687], "highest_longitudinal_frequency_at_gamma_cm-1": 689, "frequencies_at_zone_boundary_cm-1": {"L": [107, 107, 135, 136, 164, 184, 188, 193, 195, 255, 268, 269, 274, 277, 297, 341, 355, 417, 432, 444, 445, 459, 460, 466, 470, 471, 478, 478, 491, 493, 546, 546, 553, 563, 588, 588, 589, 591, 630, 642, 666, 704], "X": [124, 135, 151, 151, 174, 179, 179, 184, 263, 263, 271, 275, 275, 281, 286, 300, 356, 356, 440, 444, 457, 457, 464, 464, 468, 468, 487, 488, 489, 495, 553, 562, 569, 575, 575, 579, 590, 604, 644, 644, 655, 655]}, "dispersion_cm-1": {"(ζ, 0, 0)": {"ζ = 0": [0, 0, 0, 178, 182, 182, 184, 187, 194, 207, 208, 208, 306, 315, 350, 371, 376, 433, 435, 435, 448, 454, 460, 463, 464, 464, 485, 489, 491, 492, 507, 508, 509, 565, 603, 605, 605, 606, 609, 654, 687, 689], "ζ = 1/2*": [79, 84, 141, 164, 165, 167, 186, 194, 199, 223, 228, 228, 295, 315, 326, 342, 370, 420, 437, 440, 442, 455, 462, 465, 472, 473, 475, 484, 490, 492, 523, 524, 548, 567, 588, 593, 605, 610, 622, 645, 667, 691], "ζ = 1": [124, 129, 152, 152, 175, 175, 178, 181, 262, 264, 267, 271, 276, 279, 282, 292, 371, 383, 439, 441, 456, 459, 464, 466, 466, 468, 485, 485, 489, 492, 555, 559, 570, 573, 575, 576, 591, 599, 639, 646, 656, 659]}, "(ζ, ζ, 0)": {"ζ = 0": [0, 0, 0, 180, 182, 182, 184, 187, 192, 207, 208, 208, 306, 315, 352, 371, 374, 433, 435, 435, 448, 454, 460, 463, 464, 464, 487, 489, 491, 492, 507, 508, 509, 565, 603, 605, 605, 607, 609, 654, 686, 687], "ζ = 1/2*": [98, 114, 146, 158, 166, 175, 182, 209, 215, 216, 227, 266, 277, 308, 327, 332, 346, 405, 433, 446, 446, 458, 460, 466, 469, 474, 480, 481, 484, 495, 539, 551, 553, 574, 581, 586, 592, 596, 629, 647, 662, 691], "ζ = 1": [124, 129, 152, 152, 175, 175, 178, 181, 262, 264, 267, 271, 276, 279, 282, 292, 371, 383, 439, 441, 456, 459, 464, 466, 466, 468, 485, 485, 489, 492, 555, 559, 570, 573, 575, 576, 591, 599, 639, 646, 656, 659]}, "(ζ, ζ, ζ)": {"ζ = 0": [0, 0, 0, 180, 182, 182, 184, 187, 193, 207, 208, 208, 306, 315, 352, 371, 375, 433, 435, 435, 448, 454, 460, 463, 464, 464, 486, 489, 491, 492, 507, 508, 509, 565, 603, 605, 605, 607, 609, 654, 687, 687], "ζ = 1/4*": [61, 65, 130, 163, 164, 176, 185, 189, 200, 209, 229, 229, 301, 309, 339, 354, 360, 430, 434, 439, 442, 456, 459, 464, 470, 472, 478, 479, 486, 489, 526, 528, 529, 567, 594, 597, 602, 602, 620, 647, 674, 699], "ζ = 1/2": [107, 107, 135, 136, 164, 184, 188, 193, 195, 255, 268, 269, 274, 277, 297, 341, 355, 417, 432, 444, 445, 459, 460, 466, 470, 471, 478, 478, 491, 493, 546, 546, 553, 563, 588, 588, 589, 591, 630, 642, 666, 704]}}, "density_of_states": {"bin_width_cm-1": 40, "percent_of_modes": [0, 1, 2, 6, 10, 5, 6, 6, 4, 2, 4, 18, 8, 5, 12, 3, 5, 2]}, "mean_frequency_cm-1": 404, "mean_frequency_by_element_cm-1": {"Zn": 191, "Cr": 325, "O": 496}, "debye_temperature_of_the_mean_frequency_K": 775, "widest_gap_cm-1": 8, "branch_groups": [{"branches": 30, "range_cm-1": [0, 499], "kinetic_energy_percent": {"O": 44, "Cr": 36, "Zn": 20}}, {"branches": 12, "range_cm-1": [507, 704], "kinetic_energy_percent": {"O": 89}}], "zero_point_energy_meV_per_atom": 75.1, "vibrational_free_energy_meV_per_atom": {"50 K": 75, "100 K": 74, "200 K": 68, "298 K": 56, "600 K": -16, "1000 K": -167}, "vibrational_entropy_J_per_K_mol_atoms": {"50 K": 0.5, "100 K": 2.7, "200 K": 9.0, "298 K": 15.2, "600 K": 29.8, "1000 K": 41.8}, "isochoric_heat_capacity_J_per_K_mol_atoms": {"50 K": 1.4, "100 K": 5.4, "200 K": 13.3, "298 K": 18.0, "600 K": 22.8, "1000 K": 24.1}, "isochoric_specific_heat_at_298_K_J_per_g_K": 0.54, "mean_on_site_force_constant_N_per_m": {"Zn": 170, "Cr": 382, "O": 247}, "rms_displacement_along_one_axis_at_298_K_Å": {"Zn": 0.069, "Cr": 0.056, "O": 0.066}, "rms_displacement_along_one_axis_at_0_K_Å": {"Zn": 0.039, "Cr": 0.035, "O": 0.049}}, "measured": ["The measured heat capacity is 18.37 J/(K·mol of atoms), at 298.15 K, by calorimetry (assessed by Ziemniak et al., Report LM-06K145, 2007).", "The measured standard entropy is 18.2 J/(K·mol of atoms), at 298.15 K, by adiabatic calorimetry (quoted by Ziemniak et al., Report LM-06K145, 2007).", "The measured highest Raman-active phonon that isn't an LO mode is 688 cm⁻¹, at room temperature, by Raman scattering, on a single crystal (Kant et al., Physical Review B, 2009).", "A measured heat capacity is at constant pressure, and so tends to lie above one at constant volume. It also includes any share of the spins and of the conduction electrons.", "A measured entropy includes any share of the spins and of the conduction electrons, and what expansion adds, which a value at a fixed volume leaves out.", "A measured frequency includes anharmonicity, which a harmonic one leaves out, and a mode that the measurement doesn't see can lie higher.", "Measured: heat capacity 128.6 J/(mol K) (powder, 298.15 K, DSC).", "Measured: heat capacity 143.36 J/(mol K) (298 K).", "Measured: heat capacity 143.36 J/(mol K), or 20.48 J/(K·mol of atoms) (298 K).", "Measured: highest zone-centre phonon 688 cm⁻¹ (cubic spinel, single crystal, 300 K, Raman scattering).", "Measured: highest zone-centre phonon 692 cm⁻¹ (cubic spinel, single crystal, Raman scattering).", "Measured: standard entropy 128.6 J/(mol K) (298.15 K, adiabatic calorimetry)."], "structure": {"origin_choice": 2, "cell": {"a": 8.33}, "sites": [["Zn", "8a", 0.125, 0.125, 0.125], ["Cr", "16d", 0.5, 0.5, 0.5], ["O", "32e", 0.2612, 0.2612, 0.2612]], "relaxed_in": "r²SCAN+U (U = 1 eV on Cr)", "starting_structure": "a calculated one from the Open Quantum Materials Database"}, "ground_state": {"method": "r²SCAN+U", "program": "dft", "energy_above_hull_meV_per_atom": 0, "magnetic_order": "antiferromagnetic"}, "notes_on_the_results": {"notes": ["The zone's boundary is listed only where a wave doubles the cell. The softest mode there has 45% of its kinetic energy on Cr, 29% on Zn and 26% on O, and moves the atoms mostly across the wavevector. Cr moves furthest.", "The forces are those of its calculated antiferromagnetic order at 0 K.", "The remaining notes are on the crystal's structure and ground state.", "The crystal's relaxation began in space group I4_1/amd with 14 atoms in the primitive cell, and ended within 0.03 Å of the higher symmetry of space group Fd-3m.", "Learned potentials relaxed some other structures of this formula and put them higher, and DFT didn't calculate them, so one may still be lower.", "In its magnetic order, a distortion strains the crystal by up to 0.2% and shifts atoms by up to 0.01 Å, which is averaged out in the structure that is given."]}, "run_times": {"this_property": ["r²SCAN+U single point (28 atoms, 64 k-points, spin-polarised): 56 s on 4 vCPUs (Intel Xeon).", "r²SCAN+U single point, 50 runs (spin-polarised): from 12 s (28 atoms, 64 k-points) to 2.4 min (56 atoms, 32 k-points) on 16 vCPUs, summing to 38 min.", "PBEsol+U single point, 2 runs (28 atoms, spin-polarised): 23 s (32 k-points) and 47 s (150 k-points) on 4 vCPUs (Intel Xeon).", "PBEsol+U relaxation (28 atoms, 32 k-points, spin-polarised, 6 steps): 16 s on 16 vCPUs (Intel Xeon).", "PBEsol+U single point with band energies, 3 runs (28 atoms, 150 k-points, spin-polarised): from 34 s (bands at 19 k-points) to 39 s (bands at 34 k-points) on 16 vCPUs (Intel Xeon), summing to 1.9 min.", "PBEsol+U DFPT permittivity and Born charges with their ground state (28 atoms, 64 k-points, further k-points of its own for the field's response, spin-polarised): 1.8 min on 16 vCPUs (Intel Xeon).", "phonopy, phonon spectrum and thermal properties from given force constants (14 atoms): 14 s on 4 vCPUs (Intel Xeon).", "phonopy, phonon density of states from given force constants (14 atoms): 7 s on 4 vCPUs (Intel Xeon).", "phonopy, phonon dispersion from given force constants (14 atoms): 1 s on 4 vCPUs (Intel Xeon).", "Together these used 11 vCPU-hours."]}}